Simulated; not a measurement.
{"formula": "C7H9N2O4P", "space_group": "P-1", "property": "relaxed structure and formation energy", "method": {"name": "r²SCAN+rVV10", "program": "dft", "known_error": "On molecular and organic crystals with hydrogen in our tests, none with a Hubbard U, it put 14 formation energies 0.1 eV per atom below their measured enthalpies, and made volumes 5% too small, on average. Its competing phases and elements may have used any of our builds. Put on one zero, their energies agreed within 0.13 meV per atom in nine of ten, but about one magnetic run in fifty ended in another state."}, "notes": ["The hull is built from a list of measured and predicted phases of these elements, in the same method. Most of those were relaxed by a learned potential and then loosely by DFT, which in a few left the potential's cell as it was.", "The formation energy leaves out zero-point energy, which matters with so much hydrogen, and in our tests those of compounds rich in N–H bonds lay 0.06 to 0.19 eV per atom below their measured enthalpies.", "The cohesive energy is relative to free atoms, and not to free molecules.", "An organic compound can lie far above the hull and still keep, since its bonds change only over high barriers.", "The groups are judged by their atoms' distances, and leave out bonds to metals.", "A label such as C1 counts that element's sites, in the structure's order.", "The formation energy is relative to graphite, H₂ molecules, black P (measured enthalpies usually start from red P or else from white P, which lies higher), O₂ molecules and N₂ molecules.", "Our list of phases has no other structure of this formula, so none was compared.", "In a crystal of molecules, the gap in r²SCAN+rVV10 was typically 35 to 45% narrower than by G₀W₀ in our tests."], "structure": {"cell": {"a": 5.999, "b": 9.352, "c": 9.189, "alpha": 118.51, "beta": 93.75, "gamma": 101.93}, "sites": [["C", "2i", 0.0098, 0.191, 0.4018], ["C", "2i", 0.0081, 0.2438, 0.5721], ["C", "2i", 0.1357, 0.6578, 0.3452], ["C", "2i", 0.1307, 0.7594, 0.6836], ["C", "2i", 0.148, 0.0807, 0.3204], ["C", "2i", 0.2771, 0.6114, 0.4316], ["C", "2i", 0.2739, 0.6612, 0.6002], ["H", "2i", -0.0347, 0.8076, 0.8898], ["H", "2i", 0.1188, 0.2055, 0.6367], ["H", "2i", 0.1374, 0.6182, 0.214], ["H", "2i", 0.2186, 0.9461, 0.935], ["H", "2i", 0.2133, 0.7454, 0.8968], ["H", "2i", 0.2738, 0.4742, 0.958], ["H", "2i", 0.3918, 0.5364, 0.3665], ["H", "2i", 0.3824, 0.6264, 0.6699], ["H", "2i", 0.514, 0.1076, 0.7553], ["P", "2i", 0.3826, 0.2683, 0.9709], ["O", "2i", 0.2108, 0.3752, 0.977], ["O", "2i", 0.2787, 0.1553, 0.0381], ["O", "2i", 0.3835, 0.1597, 0.7753], ["O", "2i", 0.373, 0.6234, 0.9358], ["N", "2i", 0.1329, 0.8153, 0.8603], ["N", "2i", 0.2601, 0.9885, 0.2612]], "relaxed_in": "r²SCAN+rVV10", "before_relaxation": {"source": "a measured one from the Crystallography Open Database", "space_group": "P-1", "cell": {"a": 6.147, "b": 9.319, "c": 9.329, "alpha": 117.2, "beta": 93.75, "gamma": 99.61}, "sites": [["C", "2i", 0.0068, 0.1896, 0.3985], ["C", "2i", 0.008, 0.2455, 0.5646], ["C", "2i", 0.1317, 0.6548, 0.3556], ["C", "2i", 0.1346, 0.7629, 0.6865], ["C", "2i", 0.1495, 0.0801, 0.3194], ["C", "2i", 0.2732, 0.61, 0.4411], ["C", "2i", 0.2745, 0.6638, 0.6063], ["H", "2i", 0.0004, 0.8044, 0.8803], ["H", "2i", 0.104, 0.2152, 0.6217], ["H", "2i", 0.1313, 0.6176, 0.2446], ["H", "2i", 0.202, 0.929, 0.9148], ["H", "2i", 0.2187, 0.7664, 0.8922], ["H", "2i", 0.2833, 0.462, 0.9628], ["H", "2i", 0.3688, 0.5429, 0.3872], ["H", "2i", 0.3704, 0.6326, 0.6626], ["H", "2i", 0.4862, 0.1229, 0.7672], ["P", "2i", 0.3721, 0.2692, 0.9682], ["O", "2i", 0.2151, 0.386, 0.9751], ["O", "2i", 0.261, 0.1577, 0.0299], ["O", "2i", 0.3776, 0.1655, 0.7799], ["O", "2i", 0.395, 0.6383, 0.9443], ["N", "2i", 0.1394, 0.8213, 0.8602], ["N", "2i", 0.2647, 0.9926, 0.2631]]}}, "values": {"formation_energy_eV_per_atom": -0.569, "energy_above_hull_meV_per_atom": 194, "cohesive_energy_eV_per_atom": 4.9, "band_gap_eV": 3.79, "gap_is_direct": false, "least_direct_gap_eV": 3.83, "density_g_per_cm3": 1.65, "volume_Å3_per_atom": 9.46, "magnetic_order": "none", "covalent_groups_of_non_metals_per_formula_unit": {"C7H7N2": 1, "H2PO4": 1}, "dimensions_of_bonding": 0, "is_polar": false, "nearest_neighbours_Å": {"H–O": 0.99, "H–N": 1.04, "C–H": 1.08, "C–N": 1.15, "C–C": 1.38, "P–O": 1.51}, "neighbours": {"C1": "3 C (2 at 1.40 and 1 at 1.42 Å)", "C2, C3, C6 and C7": "1 H at 1.08 Å and 2 C at 1.38 to 1.40 Å (C–C–C 120 to 121°)", "C4": "2 C at 1.38 and 1.40 Å and 1 N at 1.45 Å", "C5": "1 N at 1.15 Å and 1 C at 1.42 Å (N–C–C 176°)", "H1 and H4": "1 N at 1.06 Å, facing 1 O at 1.66 to 1.68 Å (N–H···O 164 to 167°)", "H2, H3, H7 and H8": "1 C at 1.08 Å", "H5": "1 N at 1.04 Å, facing 1 O at 1.77 Å (N–H···O 172°)", "H6": "1 O at 1.02 Å, facing 1 O at 1.51 Å (O–H···O 178°)", "H9": "1 O at 0.99 Å, facing 1 N at 1.75 Å (O–H···N 174°)", "P": "4 O at 1.51 to 1.59 Å", "O1 and O3": "1 H at 0.99 to 1.02 Å and 1 P at 1.56 to 1.59 Å", "O2": "1 P at 1.51 Å", "O4": "1 H at 1.51 Å (bonded to another atom) and 1 P at 1.52 Å", "N1": "3 H (1 at 1.04 and 2 at 1.06 Å) and 1 C at 1.45 Å", "N2": "1 C at 1.15 Å"}, "lowest_mixture_of_other_formulas": [{"formula": "(NH4)2HPO4", "space_group": "P2_1/c", "share_of_atoms": 0.696, "formation_energy_eV_per_atom": -1.097, "structure_is_from": "the Materials Project"}, {"formula": "C", "share_of_atoms": 0.304}], "energy_above_that_mixture_meV_per_atom": 194}, "measured": ["Measured at 298 K: a = 6.147 Å, b = 9.319 Å, c = 9.329 Å, α = 117.20°, β = 93.75° and γ = 99.61° (Zhang, Acta Crystallographica E, 2009; COD 2223527). The relaxed volume is 5.9% smaller. In the measured cell, the relaxed fractional coordinates put every atom but H within 0.17 Å of its measured place, and every H within 0.30 Å. A measured place of H is often rough, above all where it was found with X-rays, which hardly see H and put it too near the atom that it is bonded to.", "Measured: volume 10.05 Å³/atom (298 K, diffraction)."], "notes_on_the_results": {"notes": ["DFT reaches this structure both by itself and after a learned potential has taken the relaxation's first steps. No distortion of lower symmetry was looked for, except any that an order of spins or orbitals brings, so the crystal may be unstable against one.", "Its volume ends 6% smaller than in the measured structure from which it began. The calculation leaves out thermal and zero-point expansion.", "The strongest bonds, judged by their lengths, form separate C₇H₇N₂ and H₂PO₄ groups, and the shortest contact between those is H–O at 1.51 Å. That joins two of one kind of part, and not parts of different kinds. Between atoms other than H it is O–O at 2.54 Å.", "No moments survive from a start with parallel spins.", "The band gap is indirect, from the zone-boundary point k = (0.5, −0.5, 0.5) to the zone-boundary point k = (0.5, −0.5, 0). The least direct gap lies at the zone-boundary point k = (0.5, −0.5, 0.5). Here k is in the reciprocal axes of the conventional cell."]}, "run_times": {"relaxation_and_ground_state": ["The learned potential PET-MAD, first guess at the structure, which DFT may not use (46 atoms): 32 s on 4 vCPUs (AMD EPYC).", "r²SCAN+rVV10 single point, 2 runs (46 atoms, 36 k-points, spin-polarised): 14 to 16 s each on 16 vCPUs (AMD EPYC).", "r²SCAN+rVV10 relaxation, 5 runs (46 atoms): from 12 s (36 k-points, 2 steps) to 32 s (36 k-points, 14 steps) on 16 vCPUs (AMD EPYC), summing to 96 s.", "r²SCAN+rVV10 single point with band energies, 3 runs (46 atoms, 36 k-points): from 13 s (bands at 45 k-points) to 22 s (bands at 116 k-points) on 16 vCPUs (AMD EPYC), summing to 51 s.", "Together these used 49 vCPU-minutes."]}}